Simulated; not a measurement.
{"material": "amorphous Fe₆₆Co₁₉P₁₅", "nominal_atomic_percent": {"Co": 19.0, "Fe": 66.0, "P": 15.0}, "how_its_cells_were_made": "The learned potential PET-OMat-S 1.0 cooled 4 melts of about 100 atoms (starting temperature 1600 to 1700 K) at 18 K/ps, with its pressure corrected to DFT's, to 45% of their starting temperature, and then to 300 K in a few ps. VASP, in r²SCAN at one k-point, with collinear spin from a ferromagnetic start, then relaxed each glass's atoms and volume at 0 K. So fast a quench leaves more disorder than a real glass has, and the composition may really crystallise or unmix.", "cell": "Number 4 of 4. One cell's values scatter about the glass's.", "atoms_in_the_cell": {"Co": 19, "Fe": 66, "P": 15}, "structure": {"method": "A learned potential's quench, relaxed in r²SCAN by VASP.", "cubic_cell_side_angstrom": 10.576, "positions_angstrom": {"Co": [[2.63, 9.57, 1.47], [9.69, 2.55, 5.02], [5.06, 6.03, 6.11], [2.19, 3.56, 1.44], [10.33, 1.57, 7.32], [1.85, 1.24, 2.72], [2.31, 6.14, 0.78], [3.67, 7.54, 2.59], [6.06, 6.39, 8.45], [1.35, 6.26, 6.69], [8.18, 2.63, 7.39], [1.95, 9.04, 7.0], [7.05, 5.4, 2.65], [0.69, 0.15, 0.48], [8.37, 7.46, 1.24], [8.68, 5.08, 4.72], [4.87, 3.46, 5.27], [9.44, 1.31, 9.81], [4.91, 9.55, 2.48]], "Fe": [[6.28, 6.35, 0.28], [0.53, 10.31, 8.64], [9.21, 9.08, 9.78], [7.68, 5.42, 6.93], [3.1, 10.08, 9.13], [7.09, 7.2, 5.02], [5.29, 4.21, 9.6], [0.44, 5.87, 4.4], [1.47, 3.95, 7.89], [8.47, 0.64, 5.65], [1.08, 3.36, 3.7], [2.22, 1.09, 7.33], [6.53, 1.96, 9.42], [9.06, 3.54, 2.88], [0.85, 0.35, 5.38], [1.39, 7.62, 2.73], [2.82, 9.61, 4.12], [4.68, 5.67, 3.82], [2.49, 5.45, 3.08], [7.96, 2.34, 0.89], [8.93, 10.42, 1.6], [4.25, 8.14, 0.25], [7.98, 1.36, 3.36], [2.98, 3.99, 9.93], [5.02, 8.46, 4.62], [4.81, 0.08, 0.18], [3.71, 4.97, 7.67], [6.23, 1.19, 6.99], [1.83, 6.23, 9.0], [10.45, 6.81, 10.55], [7.32, 2.84, 5.25], [2.64, 4.58, 5.41], [9.51, 8.05, 3.28], [0.49, 9.9, 3.05], [1.57, 8.48, 10.08], [0.0, 2.5, 1.18], [6.03, 7.47, 2.53], [9.5, 6.9, 6.17], [9.83, 9.5, 6.88], [5.96, 3.74, 7.39], [2.78, 1.42, 0.52], [6.79, 9.62, 6.11], [5.69, 9.86, 8.62], [1.24, 2.03, 9.46], [4.08, 10.03, 6.52], [6.4, 0.73, 1.78], [0.43, 5.05, 1.95], [3.02, 1.58, 4.77], [8.18, 0.16, 8.09], [10.17, 4.36, 6.41], [7.9, 8.03, 7.67], [4.87, 2.59, 0.86], [5.54, 0.7, 4.5], [3.6, 7.68, 8.02], [6.63, 8.94, 0.73], [7.3, 9.52, 3.42], [7.69, 4.24, 9.21], [9.9, 5.68, 8.45], [4.47, 5.13, 1.43], [2.85, 7.17, 5.05], [3.69, 3.29, 3.2], [6.15, 3.07, 2.99], [4.05, 1.91, 8.93], [0.61, 4.4, 10.27], [0.63, 8.37, 5.09], [8.86, 4.92, 0.62]], "P": [[5.54, 8.03, 6.94], [4.2, 1.93, 6.64], [6.53, 4.9, 4.8], [7.52, 0.16, 10.33], [4.08, 6.12, 9.76], [9.86, 3.33, 8.73], [10.46, 8.7, 1.22], [8.72, 8.86, 5.14], [6.63, 4.12, 0.88], [4.08, 1.02, 2.52], [1.24, 2.69, 5.94], [8.12, 6.76, 9.61], [9.15, 5.93, 2.76], [10.24, 1.4, 3.2], [0.25, 7.84, 8.08]]}}, "density": {"method": "The volume that VASP's r²SCAN gave after the learned potential's quench.", "known_error": "Against 31 measured amorphous metals it was 3% high on average, and its root-mean-square error in a change was 9%.", "g_per_cm3": 7.4}}